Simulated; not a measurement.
{"formula": "Ga2SbS4", "space_group": "P4/nnc", "property": "electric field gradients and quadrupole couplings", "method": {"name": "r²SCAN", "program": "dft", "known_error": "In our tests on 74 crystals, 83 quadrupole couplings of various elements lay typically 10% from the measured ones, and within 25% four times in five, though small ones can be far off."}, "notes": ["The gradients are for atoms at rest. Vzz is the tensor's principal value of largest size. A coupling is the size of eQVzz/h, for the isotope's tabulated quadrupole moment Q (Stone, IAEA, INDC(NDS)-0833, 2021). A site's number counts its element's sites in the structure's order.", "Spin–orbit coupling is left out, which can move the gradients at and beside Sb. In our tests it moved some heavy elements' by next to nothing, and Bi's in Bi₂Se₃ by over half.", "The remaining notes are on the crystal's structure and ground state.", "The gap in r²SCAN is typically 20 to 30% too narrow, by our tests.", "With spin–orbit coupling a gap in r²SCAN is usually too narrow, so it needn't be nearer the real one than the gap without."], "caution": "Some of these results are doubtful; see the notes after them.", "structure": {"origin_choice": 2, "cell": {"a": 7.486, "c": 12.097}, "sites": [["Ga", "4c", 0.25, 0.75, 0.75], ["Ga", "4d", 0.25, 0.75, 0], ["Sb", "4e", 0.25, 0.25, 0.1241], ["S", "16k", 0.0847, 0.59, 0.6258]], "relaxed_in": "r²SCAN", "starting_structure": "a guess, made by putting other elements into another crystal's structure, and relaxing or resizing it with learned potentials"}, "values": {"sites": {"Ga1": {"Vzz_1e21_V_per_m2": -2.37, "asymmetry": 0.94, "isotope": "69Ga", "quadrupole_coupling_size_MHz": 9.79, "highest_NQR_line_MHz": 5.58}, "Ga2": {"Vzz_1e21_V_per_m2": -2.52, "asymmetry": 0.0, "isotope": "69Ga", "quadrupole_coupling_size_MHz": 10.4, "highest_NQR_line_MHz": 5.2}, "Sb": {"Vzz_1e21_V_per_m2": -39.9, "asymmetry": 0.0, "Vzz_axis": "along c (towards a neighbouring Sb)", "isotope": "121Sb", "quadrupole_coupling_size_MHz": 523, "highest_NQR_line_MHz": 157}, "S": {"Vzz_1e21_V_per_m2": -6.39, "asymmetry": 0.31, "isotope": "33S", "quadrupole_coupling_size_MHz": 10.7, "highest_NQR_line_MHz": 5.44}}}, "ground_state": {"method": "r²SCAN", "program": "dft", "energy_above_hull_meV_per_atom": 0, "magnetic_order": "none"}, "notes_on_the_results": {"notes": ["By Löwdin's projections, Sb's p orbital along the axis of Vzz holds 1.07 electrons, and the two across it 0.71 each on average. These counts move charge from anions to cations, so they compare only between sites with like neighbours, and to about 0.03 electron. In our tests such counts followed large changes of a gradient, but not always those of about 10%.", "Where the asymmetry is near 1, Vzz's sign and axis say little."]}, "run_times": {"this_property": ["r²SCAN single point with electric field gradients (28 atoms, 75 k-points): 10 s on 16 vCPUs (AMD EPYC).", "r²SCAN single point (28 atoms, 75 k-points): 22 s on 16 vCPUs (AMD EPYC).", "Together these used 8.5 vCPU-minutes."]}}